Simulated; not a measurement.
{"material": "monolayer BiOCl on Pb(100)", "family": "contacts to monolayer semiconductors", "design": {"channel": "BiOCl", "contact": "Pb", "face": "(100)"}, "system": "monolayer BiOCl on Pb(100)", "channel": "BiOCl", "contact": "Pb", "contact_structure": "fcc", "contact_face": "(100)", "method": "One unstrained sheet on a slab of the contact, relaxed in r²SCAN+rVV10 by our DFT code, with 0.1 eV of Gaussian smearing, from a structure that the learned potential PET-MAD had chosen and relaxed. The Fermi level and the electrostatic potential are from r²SCAN+rVV10 single points in our DFT code. The work of separation is from r²SCAN+rVV10 single points on the whole and its two parts, in our DFT code. The free sheet's HSE06 band edges, from our DFT code, with spin–orbit shifts from HSE06 runs with and without the coupling in our DFT code, are placed by the electrostatic potential at the sheet's innermost atoms. The values are the cells' weighted mean. The check against measurements used spin–orbit shifts from r²SCAN+rVV10 in VASP, and wasn't repeated with the shifts that are used here.", "check_against_measurements": {"summary": "Against published spectra of 18 monolayers on clean conductors (such as those of Bruix et al.), hole barriers were 0.20 eV off (root mean square, and 0.64 at worst), and the change from one channel to another 0.13 eV off, while three monolayer transistors' electron barriers (Xing et al. and Liu et al.) were 0.16 to 0.63 eV under the calculated ones. The change from one contact to another is much less sure: in those spectra it was 0.23 eV off, no better than predicting no change (0.20), and in devices, mostly of thicker flakes that were calculated as one sheet, it was 0.34 eV off against 0.42, a gain that rests on one laboratory's series, with only 5 of 14 large calculated changes measured at half their size or more. One more measured contact gave no result, as its relaxation didn't settle. A later comparison, with one spectrum each of MoSSe, WSSe, PtTe₂, phosphorene, arsenene and PbI₂ (such as that of Sakano et al.), was worse: their hole barriers were 0.38 eV off (0.73 for phosphorene), and a change of channel 0.41 eV, against 0.73 for predicting none. Beyond those, only the dichalcogenides of Mo and W, PtSe₂, InSe and GaSe were compared. The other properties, the metallic compounds and most of the other contacts weren't.", "properties": {"electron barrier": {"bar": "missed, with an error of 0.23 eV in a change of contact in spectra, against 0.20 for predicting no change, though it met the bar in devices and, over all the spectra, for a change of channel", "least_change_taken_as_resolved": "0.45 eV"}, "hole barrier": {"bar": "missed, with an error of 0.23 eV in a change of contact in spectra, against 0.20 for predicting no change, though it met the bar in devices and, over all the spectra, for a change of channel", "least_change_taken_as_resolved": "0.45 eV"}}, "failed": {"a barrier's change between two contacts, against spectra": "an error in a change of 0.23 eV, against a bar of 0.40 and 0.20 for predicting no change, though it beat that against devices"}}, "limits": "This is an ideal, clean and static contact to an undoped sheet, unlike a metal that is evaporated straight onto one. The free sheet's edges are moved rigidly, which leaves out the contact's screening of the gap and the mixing of their states. Barriers read from transistors can be far lower. Only pure Fe, Co and Ni have spin, and no charge density wave is looked for, though a contact's free top layer can relax into one. The sheet can shift one thin slab's work function by up to about 0.3 eV.", "caution": "Some of these results are doubtful; see the notes after them.", "definitions": "The electron barrier is the sheet's conduction edge less the Fermi level, and the hole barrier the Fermi level less its valence edge. The spacing is between the two facing planes of atoms. The work of separation parts the two without letting either relax.", "free_sheet": {"structure": "matlockite type", "lattice_A": [3.851, 3.851], "ionisation_energy_eV": 8.152, "electron_affinity_eV": 4.731}, "values": {"electron_barrier_eV": -0.414, "hole_barrier_eV": 3.836, "work_function_of_slab_underside_eV": 3.925, "vacuum_level_change_on_adding_sheet_eV": 0.432, "rigid_work_of_separation_J_per_m2": 0.259, "spacing_between_outer_planes_A": 3.349}, "cells": [{"contact_thickness": "4 planes", "contact_strains": [-0.0166, -0.0166], "area_A2": 59.34, "weight": 0.5, "values": {"electron_barrier_eV": -0.398, "hole_barrier_eV": 3.82, "work_function_of_slab_underside_eV": 3.99, "vacuum_level_change_on_adding_sheet_eV": 0.38, "rigid_work_of_separation_J_per_m2": 0.247, "spacing_between_outer_planes_A": 3.388}, "largest_force_eV_per_A": 0.002, "structure_from_learned_potential": {"cell_A": [[7.703, 0.0, 0.0], [0.0, 7.703, 0.0], [0.0, 0.0, 30.246]], "symbols": ["Bi", "Cl", "Bi", "O", "O", "Cl", "Bi", "Cl", "Bi", "O", "O", "Cl", "Bi", "Cl", "Bi", "O", "O", "Cl", "Bi", "Cl", "Bi", "O", "O", "Cl", "Pb", "Pb", "Pb", "Pb", "Pb", "Pb", "Pb", "Pb", "Pb", "Pb", "Pb", "Pb", "Pb", "Pb", "Pb", "Pb", "Pb", "Pb", "Pb", "Pb"], "positions_A": [[6.64, 4.177, 21.858], [8.57, 6.101, 23.246], [8.567, 6.1, 19.333], [6.641, 6.102, 20.575], [8.569, 4.177, 20.578], [6.656, 4.186, 17.854], [6.64, 8.026, 21.857], [8.569, 9.953, 23.243], [8.567, 9.952, 19.343], [6.64, 9.954, 20.578], [8.567, 8.025, 20.578], [6.629, 8.04, 17.86], [10.494, 4.177, 21.859], [12.421, 6.101, 23.246], [12.417, 6.1, 19.333], [10.494, 6.1, 20.575], [12.42, 4.176, 20.574], [10.506, 4.16, 17.847], [10.494, 8.026, 21.858], [12.421, 9.952, 23.246], [12.417, 9.952, 19.332], [10.495, 9.952, 20.579], [12.418, 8.026, 20.574], [10.48, 8.014, 17.852], [6.156, 3.085, 14.687], [3.089, 1.533, 14.686], [-0.002, -0.009, 14.687], [4.627, 6.158, 14.663], [1.549, 4.628, 14.685], [0.77, 2.311, 12.267], [5.392, 0.77, 12.267], [2.311, 6.933, 12.267], [6.933, 5.392, 12.267], [3.852, 3.852, 12.267], [3.081, 1.541, 9.408], [7.703, 0.0, 9.408], [4.622, 6.162, 9.408], [1.541, 4.622, 9.408], [6.162, 3.081, 9.408], [5.392, 0.77, 7.0], [2.311, 6.933, 7.0], [6.933, 5.392, 7.0], [3.852, 3.852, 7.0], [0.77, 2.311, 7.0]]}, "structure_after_dft": {"cell_A": [[7.703, 0.0, 0.0], [0.0, 7.703, 0.0], [0.0, 0.0, 30.246]], "symbols": ["Bi", "Cl", "Bi", "O", "O", "Cl", "Bi", "Cl", "Bi", "O", "O", "Cl", "Bi", "Cl", "Bi", "O", "O", "Cl", "Bi", "Cl", "Bi", "O", "O", "Cl", "Pb", "Pb", "Pb", "Pb", "Pb", "Pb", "Pb", "Pb", "Pb", "Pb", "Pb", "Pb", "Pb", "Pb", "Pb", "Pb", "Pb", "Pb", "Pb", "Pb"], "positions_A": [[6.642, 4.173, 21.857], [8.568, 6.098, 23.24], [8.569, 6.098, 19.331], [6.644, 6.099, 20.589], [8.57, 4.171, 20.587], [6.652, 4.188, 17.928], [6.642, 8.024, 21.857], [8.568, 9.95, 23.24], [8.569, 9.95, 19.333], [6.644, 9.951, 20.587], [8.568, 8.025, 20.587], [6.626, 8.032, 17.931], [10.495, 4.173, 21.858], [12.42, 6.098, 23.24], [12.419, 6.098, 19.329], [10.493, 6.097, 20.589], [12.421, 4.171, 20.589], [10.51, 4.164, 17.923], [10.494, 8.024, 21.858], [12.42, 9.95, 23.24], [12.42, 9.95, 19.331], [10.493, 9.949, 20.587], [12.418, 8.025, 20.589], [10.487, 8.008, 17.926], [6.15, 3.067, 14.536], [3.09, 1.555, 14.537], [0.016, -0.01, 14.534], [4.623, 6.16, 14.549], [1.529, 4.633, 14.539], [0.77, 2.311, 12.227], [5.392, 0.77, 12.227], [2.311, 6.933, 12.227], [6.933, 5.392, 12.227], [3.852, 3.852, 12.227], [3.081, 1.541, 9.408], [7.703, 0.0, 9.408], [4.622, 6.162, 9.408], [1.541, 4.622, 9.408], [6.162, 3.081, 9.408], [5.392, 0.77, 7.101], [2.311, 6.933, 7.101], [6.933, 5.392, 7.101], [3.852, 3.852, 7.101], [0.77, 2.311, 7.101]]}}, {"contact_thickness": "5 planes", "contact_strains": [-0.0166, -0.0166], "area_A2": 59.34, "weight": 0.5, "values": {"electron_barrier_eV": -0.43, "hole_barrier_eV": 3.852, "work_function_of_slab_underside_eV": 3.859, "vacuum_level_change_on_adding_sheet_eV": 0.483, "rigid_work_of_separation_J_per_m2": 0.271, "spacing_between_outer_planes_A": 3.309}, "largest_force_eV_per_A": 0.02, "structure_from_learned_potential": {"cell_A": [[7.703, 0.0, 0.0], [0.0, 7.703, 0.0], [0.0, 0.0, 32.771]], "symbols": ["Bi", "Cl", "Bi", "O", "O", "Cl", "Bi", "Cl", "Bi", "O", "O", "Cl", "Bi", "Cl", "Bi", "O", "O", "Cl", "Bi", "Cl", "Bi", "O", "O", "Cl", "Pb", "Pb", "Pb", "Pb", "Pb", "Pb", "Pb", "Pb", "Pb", "Pb", "Pb", "Pb", "Pb", "Pb", "Pb", "Pb", "Pb", "Pb", "Pb", "Pb", "Pb", "Pb", "Pb", "Pb", "Pb"], "positions_A": [[6.64, 4.18, 24.387], [8.57, 6.105, 25.77], [8.566, 6.104, 21.864], [6.641, 6.105, 23.103], [8.569, 4.181, 23.108], [6.651, 4.18, 20.378], [6.64, 8.03, 24.385], [8.57, 9.957, 25.769], [8.567, 9.955, 21.872], [6.64, 9.957, 23.108], [8.568, 8.028, 23.107], [6.64, 8.037, 20.382], [10.494, 4.18, 24.388], [12.42, 6.105, 25.771], [12.417, 6.104, 21.864], [10.494, 6.104, 23.103], [12.419, 4.18, 23.102], [10.495, 4.17, 20.371], [10.494, 8.03, 24.387], [12.421, 9.956, 25.77], [12.417, 9.955, 21.864], [10.496, 9.956, 23.108], [12.418, 8.03, 23.102], [10.486, 8.03, 20.374], [6.152, 3.082, 17.262], [3.09, 1.531, 17.259], [-0.002, -0.012, 17.263], [4.628, 6.154, 17.224], [1.547, 4.63, 17.259], [0.77, 2.311, 14.771], [5.392, 0.77, 14.771], [2.311, 6.933, 14.771], [6.933, 5.392, 14.771], [3.852, 3.852, 14.771], [3.081, 1.541, 12.138], [7.703, 0.0, 12.138], [4.622, 6.162, 12.138], [1.541, 4.622, 12.138], [6.162, 3.081, 12.138], [5.392, 0.77, 9.456], [2.311, 6.933, 9.456], [6.933, 5.392, 9.456], [3.852, 3.852, 9.456], [0.77, 2.311, 9.456], [0.0, 0.0, 7.0], [4.622, 6.162, 7.0], [1.541, 4.622, 7.0], [6.162, 3.081, 7.0], [3.081, 1.541, 7.0]]}, "structure_after_dft": {"cell_A": [[7.703, 0.0, 0.0], [0.0, 7.703, 0.0], [0.0, 0.0, 32.771]], "symbols": ["Bi", "Cl", "Bi", "O", "O", "Cl", "Bi", "Cl", "Bi", "O", "O", "Cl", "Bi", "Cl", "Bi", "O", "O", "Cl", "Bi", "Cl", "Bi", "O", "O", "Cl", "Pb", "Pb", "Pb", "Pb", "Pb", "Pb", "Pb", "Pb", "Pb", "Pb", "Pb", "Pb", "Pb", "Pb", "Pb", "Pb", "Pb", "Pb", "Pb", "Pb", "Pb", "Pb", "Pb", "Pb", "Pb"], "positions_A": [[6.642, 4.177, 24.339], [8.569, 6.103, 25.722], [8.569, 6.102, 21.814], [6.644, 6.103, 23.07], [8.57, 4.176, 23.069], [6.65, 4.188, 20.41], [6.642, 8.028, 24.339], [8.569, 9.954, 25.722], [8.569, 9.954, 21.815], [6.644, 9.955, 23.069], [8.568, 8.029, 23.069], [6.629, 8.036, 20.413], [10.494, 4.177, 24.34], [12.42, 6.102, 25.722], [12.419, 6.102, 21.812], [10.493, 6.101, 23.07], [12.421, 4.176, 23.07], [10.507, 4.17, 20.406], [10.494, 8.028, 24.339], [12.42, 9.954, 25.722], [12.42, 9.954, 21.813], [10.493, 9.953, 23.069], [12.419, 8.029, 23.07], [10.488, 8.014, 20.409], [6.15, 3.061, 17.099], [3.088, 1.559, 17.101], [0.022, -0.008, 17.098], [4.626, 6.161, 17.102], [1.525, 4.634, 17.102], [0.77, 2.311, 14.757], [5.392, 0.77, 14.757], [2.311, 6.933, 14.757], [6.933, 5.392, 14.757], [3.852, 3.852, 14.757], [3.081, 1.541, 12.164], [7.703, 0.0, 12.164], [4.622, 6.162, 12.164], [1.541, 4.622, 12.164], [6.162, 3.081, 12.164], [5.392, 0.77, 9.525], [2.311, 6.933, 9.525], [6.933, 5.392, 9.525], [3.852, 3.852, 9.525], [0.77, 2.311, 9.525], [0.0, 0.0, 7.194], [4.622, 6.162, 7.194], [1.541, 4.622, 7.194], [6.162, 3.081, 7.194], [3.081, 1.541, 7.194]]}}], "notes_on_the_results": {"notes": ["in the slab's own method the sheet's conduction edge lies at −0.20 eV from the Fermi level, so with 0.1 eV of smearing electrons enter that band and hold the Fermi level there; the electron barrier uses HSE06's edge with its spin–orbit shift, which lies at −0.21 eV from that one", "a negative electron barrier means that there is none, and its size is overstated, by up to 0.21 eV, since in the slab's own method, which has no spin–orbit coupling, that band begins to fill so much later"]}, "run_times": ["starting structure from the learned potential PET-MAD, 2 runs (44 to 49 atoms): 24 to 28 s each on 16 vCPUs (AMD EPYC).", "r²SCAN+rVV10 relaxation in our DFT code, 2 runs (44 to 49 atoms): 191 to 267 s each on 16 vCPUs (AMD EPYC).", "r²SCAN+rVV10 single point in our DFT code, 2 runs (44 to 49 atoms): 77 to 100 s each on 16 vCPUs (AMD EPYC).", "r²SCAN+rVV10 single points on the whole and its two parts in our DFT code, 2 runs (44 to 49 atoms): 72 to 127 s each on 16 vCPUs (AMD EPYC).", "HSE06 run on the free sheet of BiOCl for its spin–orbit shifts, without the coupling, started from r²SCAN, in our DFT code (6 atoms): 737 s on 16 vCPUs (Intel Xeon).", "HSE06 run on the free sheet of BiOCl for its spin–orbit shifts, with the coupling, started from r²SCAN, in our DFT code (6 atoms): 1,462 s on 16 vCPUs (Intel Xeon)."]}